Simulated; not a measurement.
{"formula": "Si2ON2", "space_group": "Cmc2_1", "property": "point defect", "of": {"defect": "Ti on Si's site"}, "method": {"name": "DD-RSH-CAM supercell at one k-point, with the atoms relaxed from where r²SCAN left them after a search in PBEsol, and corrected for its size, with r²SCAN's changes of energy in a larger supercell of 160 atoms", "program": "Our DFT code for the hybrid's energies, with VASP 6.6.1 for the search and the defect's orbitals, our DFT code for the band gap and the permittivities, and pydefect 0.10.1 for the correction", "known_error": "Only four levels of V to Ni in semiconductors were checked, which were 0.5 eV from measured ones on average and up to 1.2; those tests had no larger supercell and no relaxation in the hybrid. This method failed a later check on 3d metals on a host atom's site, though it would have passed without the cases in Ge. It missed 4 of 13 measured levels, and we allowed at most a fifth. With each missed one put at a band edge, it was off by 27% of the gap on average, and a guess of mid-gap by 28%. That leaves out 32 more, which it hadn't settled or hadn't been run for. Of the 8 in hosts other than Ge it missed 1, and was off by 19%, against that guess's 23%. Those checks against measurement, and any on this hybrid's levels in the notes, took its energies from VASP, and weren't repeated with our DFT code's, which are used here."}, "notes": ["Charges from +2 to −4 were calculated, in a supercell of 80 atoms whose images lie 10.5 Å apart. There, at one mean-value k-point, away from Γ, VASP relaxed 53 defect structures with PBEsol, and then, with r²SCAN, the best at each charge that the defect held. A relaxation stops, often at its first step in the second functional, once it is predicted to gain under 4 meV more in the first or 8 meV in the second, and that gain is counted. One that runs out of steps may have up to 50 meV left. The size correction (after Kumagai and Oba) uses a static permittivity of 5.3 to 6.4 by axis.", "Where Ti has a partly filled d or f shell, its levels are less sure, since its starting structures and spins come from semilocal functionals, and a hybrid too can misplace such a shell.", "Each charge's spin was chosen at a k-point that splits degenerate levels, and in PBEsol unless another came close there, so a higher one may be the true one. An electron that might trap itself beside it wasn't sought. Only the nearest neighbours are listed, so longer bonds may be left out.", "In our tests on nine oxides of Zn, Cd or main-group metals, DD-RSH-CAM's gap was always wider than the measured one, by 0.7 eV on average. So this gap may be too wide, and levels may lie nearer one edge or both than is given.", "The remaining notes are on the crystal's structure and ground state.", "The gap in r²SCAN is typically 20 to 30% too narrow, by our tests."], "structure": {"cell": {"a": 8.885, "b": 5.501, "c": 4.856}, "sites": [["Si", "8b", 0.1768, 0.1506, 0], ["O", "4a", 0, 0.2108, 0.0513], ["N", "8b", 0.2183, 0.1241, 0.6552]], "relaxed_in": "r²SCAN", "starting_structure": "a measured one from the Crystallography Open Database"}, "values": {"host_band_gap_eV": 8.14, "stable_charges": null, "transition_levels": [{"charges": "+1/0", "above_valence_band_eV": null, "below_conduction_band_eV": null}, {"charges": "0/-1", "above_valence_band_eV": 5.05, "below_conduction_band_eV": 3.09}, {"charges": "-1/-3", "above_valence_band_eV": null, "below_conduction_band_eV": null}]}, "ground_state": {"method": "r²SCAN", "program": "our DFT code", "energy_above_hull_meV_per_atom": 0, "magnetic_order": "none"}, "notes_on_the_results": {"notes": ["VASP then relaxed the perfect cell and eight of the defect's structures in DD-RSH-CAM, on the same lattice. The perfect cell's atoms moved by up to 0.09 Å, which gained 0.27 eV, and the defect's structures were given the same moves beforehand. The valence-band top is the perfect cell's highest level, moved by r²SCAN's step from its k-point to the true top. The gap of 8.14 eV is DD-RSH-CAM's by our DFT code on r²SCAN's structure, less the 0.10 eV by which relaxing narrowed it at the cell's k-point. DD-RSH-CAM's share of exact exchange falls from 100% at short range to 31% at long range, which is the inverse of the crystal's electronic permittivity, and is half way between at 0.3 Å. Our DFT code then relaxed each of VASP's DD-RSH-CAM supercells further, with its own PAW files, starting from VASP's spins, and sought no other spin. The hybrid's structures, energies and forces, the potentials for its size corrections and the perfect cell's moves, gain and levels are all our DFT code's. VASP's runs give only the shapes and heights of the defect's orbitals, which decide whether a state counts, and the atoms' shares of the spin.", "The study in r²SCAN has these doubts. The closed shell at a charge of −2 came out unstable beside a stable open one, from whose structure it wasn't started. So a lower form or spin of it may have been missed, and its energy and levels aren't settled. A hole traps itself beside it by 0.37 eV, and in the perfect crystal by 0.26 eV, so the defect hardly binds it, and the energy and levels at a charge of +1 aren't counted. The hybrid started only from its structures, so a level beside a charge of +1 and −2 isn't settled here either.", "With r²SCAN, VASP also relaxed the states that are stable or nearly so in a larger supercell, of 160 atoms whose images lie 13.2 Å apart, and corrected them likewise. That changed their energies by −0.03 eV at +1, −0.04 eV at 0, −0.10 eV at −1, +0.03 eV at −2 and −0.01 eV at −3. DD-RSH-CAM wasn't run in that cell, and its energies at those charges are given the same changes.", "As the Fermi level rises through the gap, the defect's charge seems to go from +1 to 0, then −1, then −3. (+1/0) isn't settled, and came out 0.86 eV above the valence-band top and 7.28 eV below the conduction-band bottom. (0/−1) lies 5.05 eV above the valence-band top and 3.09 eV below the conduction-band bottom. (−1/−3) isn't settled, and came out 7.47 eV above the valence-band top and 0.67 eV below the conduction-band bottom. It takes more than one electron at once (negative U), and there the charge −2 lies 1.16 eV higher.", "Counting from the valence-band top, the study from r²SCAN's energies, in HSE06's gap of 6.6 eV, has (+1/0) at 0.37 eV; (0/−1) at 4.65 eV; (−1/−3) at 6.23 eV. That puts (+1/0) 6.24 eV, (0/−1) 1.95 eV and (−1/−3) 0.38 eV below HSE06's conduction-band bottom. That study's energy at a charge of +1 isn't plain r²SCAN's, whose self-interaction tends to spread a carrier. The trapped hole's energy is taken from its orbital, as calculated in the same structure without that carrier. Not all of that study's levels are settled.", "At a charge of 0, it has 1 O at 1.77 Å and 3 N at 1.86 Å, where Si had 1 O at 1.61 Å and 3 N at 1.72 Å. At a charge of −1, with one unpaired electron and 96% of the atoms' spin on one Ti, it has 1 O at 1.83 Å and 3 N at 1.96 Å, where Si had 1 O at 1.61 Å and 3 N at 1.72 Å. At a charge of +1, with one unpaired electron and 75% of the atoms' spin on one N, it has 1 O at 1.81 Å and 3 N at 1.85 to 1.87 Å, where Si had 1 O at 1.61 Å and 3 N at 1.72 Å. At a charge of −3, with one unpaired electron and 95% of the atoms' spin on one Ti, it has 3 N at 1.99 to 2.09 Å and 1 O at 2.01 Å, where Si had 1 O at 1.61 Å and 3 N at 1.72 Å, and lies 0.5 Å off the site, and one O atom has moved 1.8 Å off its site.", "With self-interaction taken out, the study in r²SCAN traps a hole 0.37 eV from the valence-band top, at a charge of +1. Methods can differ by half an eV or more on such a carrier, even on one structure.", "No figures are given for its capture of a hole at a charge of −1, since this study doesn't settle them.", "This defect has no settled list of stable charges in r²SCAN, HSE06 or DD-RSH-CAM, so the functionals aren't compared on those, or on whether it has donor or acceptor levels. The one level that can be compared is (0/−1): r²SCAN and DD-RSH-CAM put it 70% and 62% of the way up their gaps, and differ by 8% of the gap. Levels that aren't settled in r²SCAN, HSE06 or DD-RSH-CAM are left out of this comparison, and the functionals may differ more on those. These results aren't independent: each hybrid starts from r²SCAN's structures and spins and tries no other charge, and r²SCAN takes HSE06's band edges."]}, "run_times": {"this_property": ["Our DFT code, r²SCAN DFPT permittivity and Born charges with their ground state (10 atoms, 72 k-points, further k-points of its own for the field's response): 9 s on 4 vCPUs (AMD EPYC).", "Our DFT code, RPA@r²SCAN dielectric matrix at one q-point with its ground state (10 atoms, 6 k-points, 1,065 empty bands, 150 eV screening cutoff): 17 s on 16 vCPUs (AMD EPYC).", "Our DFT code, DD-RSH-CAM single point (10 atoms, 60 k-points): 16 s on 16 vCPUs (AMD EPYC).", "Our DFT code, DD-RSH-CAM's screened stand-in single point with band energies (10 atoms, 60 k-points, bands at 2 k-points): 23 s on 16 vCPUs (AMD EPYC).", "Our DFT code, r²SCAN single point (10 atoms, 72 k-points): 4 s on 4 vCPUs (AMD EPYC).", "Our DFT code, HSE06 single point with band energies (10 atoms, 60 k-points, bands at 2 k-points): 28 s on 16 vCPUs (AMD EPYC).", "Our DFT code, r²SCAN single point with band energies (10 atoms, 180 k-points, bands at 4 k-points): 5 s on 4 vCPUs (AMD EPYC).", "Our DFT code, r²SCAN DFPT Γ-point phonons, permittivity and Born charges with their ground state (10 atoms, 72 k-points, further k-points of its own for the field's response): 14 s on 16 vCPUs (AMD EPYC).", "pydefect, finite-size charge corrections, 70 runs: 2 to 4 s each on 4 vCPUs, summing to 2.8 min.", "pydefect, finite-size charge corrections, 8 runs: 2 to 4 s each on 16 vCPUs, summing to 22 s.", "Our DFT code, DD-RSH-CAM single point of a supercell (80 atoms, 1 k-point): 4.1 min on 4 vCPUs (Intel Xeon).", "Our DFT code, DD-RSH-CAM single point of a supercell (80 atoms, 1 k-point): 31 s on 16 vCPUs (Intel Xeon).", "Our DFT code, DD-RSH-CAM further relaxation of a supercell's atoms, 9 runs (80 atoms, 1 k-point): from 11 min (2 steps) to 3.3 h (spin-polarised, 5 steps) on 4 vCPUs (Intel Xeon), summing to 7.3 h.", "Its runs, timed or not, include those on the perfect crystal, and the semilocal search for the defect's structures."]}}